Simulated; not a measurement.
{"formula": "Ba2AgSe3", "space_group": "Cmcm", "property": "Bader charges", "method": {"name": "r²SCAN+rVV10, with Bader's analysis of the density", "program": "our DFT code", "known_error": "In our tests on over 100 crystals, our DFT code's and VASP's mean charges of an element differed by 0.01 e in the median, and by about 0.3 e at most, in perchlorates, where our DFT code's match a calculation with all the electrons."}, "notes": ["A Bader charge is not an oxidation state: in a salt it's usually smaller, and in an alloy it also counts how the atoms share the space.", "Our own script averages the atoms' charges, and gives any maximum of the density on a bond between two like atoms of a non-metal or metalloid to those atoms.", "Electrons between the atoms, as in an electride, count as an atom's unless the density has a maximum there."], "structure": {"cell": {"a": 4.541, "b": 13.227, "c": 12.352}, "sites": [["Ag", "4c", 0, 0.4639, 0.25], ["Ba", "4a", 0, 0, 0], ["Ba", "4c", 0, 0.7456, 0.25], ["Se", "4c", 0, 0.0634, 0.25], ["Se", "8f", 0, 0.3386, 0.0824]], "relaxed_in": "r²SCAN+rVV10", "starting_structure": "a calculated one from the Alexandria database"}, "values": {"mean_charges_e": {"Ag": 0.17, "Ba": 1.44, "Se": -1.02}, "mean_basin_volumes_Å3": {"Ag": 21.9, "Ba": 27.6, "Se": 36.1}}, "ground_state": {"method": "r²SCAN+rVV10", "program": "our DFT code", "energy_above_hull_meV_per_atom": 119, "magnetic_order": "none"}, "run_times": {"this_property": ["Our DFT code, r²SCAN+rVV10 single point with Bader charges (12 atoms, 288 k-points): 32 s on 16 vCPUs (Intel Xeon)."]}}